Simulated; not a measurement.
{"formula": "Mg2SbO2(AsO4)", "space_group": "Cmcm", "property": "elastic stiffness", "method": {"name": "r²SCAN, from the stresses under small strains with the atoms relaxed, at 0 K", "program": "dft", "known_error": "In our tests of r²SCAN on semiconductors and insulators without moments, the bulk modulus was typically 6% from the measured one (167 crystals), and the shear modulus 4%, mostly too high (57)."}, "notes": ["The values leave out spin–orbit coupling.", "The remaining notes are on the crystal's structure and ground state.", "The gap in r²SCAN is typically 20 to 30% too narrow, by our tests."], "caution": "Some of these results are doubtful; see the notes after them.", "structure": {"cell": {"a": 7.891, "b": 12.325, "c": 5.33}, "sites": [["Mg", "8g", 0.1937, 0.0949, 0.25], ["Sb", "4c", 0, 0.4168, 0.25], ["As", "4c", 0, 0.8005, 0.25], ["O", "8e", 0.3378, 0, 0], ["O", "8f", 0, 0.1158, 0.0033], ["O", "8g", 0.1758, 0.7269, 0.25]], "relaxed_in": "r²SCAN", "starting_structure": "a calculated one from the Open Quantum Materials Database"}, "values": {"bulk_modulus_GPa": null, "shear_modulus_GPa": null, "young_modulus_GPa": null, "poisson_ratio": null, "elastically_stable": null, "elastic_constants_GPa": null, "density_g_per_cm3": 4.37}, "ground_state": {"method": "r²SCAN", "program": "dft", "energy_above_hull_meV_per_atom": 36, "magnetic_order": "none"}, "notes_on_the_results": {"notes": ["A strain of about 1% moves atoms by up to 0.28 Å, too far for the stresses to be taken as linear in it, so there are no reliable elastic constants. The crystal is very soft along that motion, or unstable. Atoms of the site O3, counting that element's sites in the structure's order, move furthest, one of them roughly along [1−10], under the strain ε₃ = +1%, ε₆ = −1.5% (x along a and y in the plane of a and b).", "A linear fit to the stresses all the same gives, in GPa, C₁₁ = 185, C₁₂ = 51.0, C₁₃ = 54.3, C₂₂ = 119, C₂₃ = 42.3, C₃₃ = 253, C₄₄ = 24.9, C₅₅ = 38.0, C₆₆ = 9.1 (atoms relaxed under strains of about 1%, x along a and y in the plane of a and b). Hill's mean of those gives a bulk modulus of 90.5 GPa and a shear modulus of 32.7 GPa. These numbers may be far off, and don't count as results."]}, "run_times": {"this_property": ["r²SCAN relaxation in a fixed cell for the elastic constants, 6 runs (20 atoms, 72 k-points): from 14 s (6 steps) to 26 s (10 steps) on 16 vCPUs, summing to 1.8 min."]}}